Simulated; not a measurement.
{"formula": "CaCu2Sn2", "space_group": "C2/m", "property": "surface energy and work function", "of": {"face": "(0 1 0)", "termination": "CaCu2Sn2, with CaCu2Sn2 at 2.10 Å beneath it as cut"}, "method": {"name": "r²SCAN on a slab", "program": "dft", "known_error": "In our r²SCAN tests, work functions were 0.2 eV too low on average and up to 0.7 (37 faces of 16 crystals), and five elements' mean surface energies within 21% of measurement; compounds' are untested."}, "notes": ["The surface stress is rough: in our test on one face of a metal, it went from 0.8 to 1.9 N/m with the mesh and the thickness.", "The cut breaks 15.9 Ca–Sn (3.43 to 3.62 Å), 8.0 Ca–Cu (3.27 Å), 8.0 Cu–Sn (2.65 Å) and 4.0 Cu–Cu (2.52 Å) bonds per nm², for the two new faces together.", "The slab is bare and stoichiometric. A learned potential (PET-OMat) chose its cut and starting positions, from which r²SCAN relaxed it. A reconstruction may have been missed, and no other thickness was tried.", "The values leave out spin–orbit coupling."], "caution": "The crystal's structure or ground state is in some doubt; see the notes after the results.", "values": {"surface_energy_J_per_m2": 0.99, "work_function_eV": 4.1, "tensile_surface_stress_averaged_over_directions_N_per_m": 0.7, "outer_atoms_move_out_from_slab_middle_A": {"Sn": 0.16, "Cu": -0.07, "Ca": -0.28}}, "structure": {"cell": {"a": 10.97, "b": 4.2, "c": 4.806, "beta": 107.44}, "sites": [["Ca", "2a", 0, 0, 0], ["Cu", "4i", 0.2613, 0, 0.8656], ["Sn", "4i", 0.3571, 0, 0.4301]], "relaxed_in": "r²SCAN", "starting_structure": "a calculated one from the Materials Project", "slab": {"atoms": 30, "thickness_A": 12.6, "surface_cell": {"a": 4.81, "b": 10.58, "gamma": 81.8}}}, "ground_state": {"method": "r²SCAN", "program": "dft", "energy_above_hull_meV_per_atom": 0, "magnetic_order": "none"}, "notes_on_the_results": {"notes": ["The remaining notes are on the crystal's structure and ground state.", "Learned potentials relaxed some other structures of this formula and put them higher, and DFT didn't calculate them, so one may still be lower."]}, "run_times": {"this_property": ["The learned potential PET-OMat, first guess at the structure, which DFT may not use (5 atoms): 9 s on 4 vCPUs (AMD EPYC).", "The learned potential PET-OMat, screening and relaxations of candidate slabs, 3 runs (at most 112 atoms): from 29 s (1 face) to 2.8 min (14 faces) on 16 vCPUs (AMD EPYC), summing to 3.9 min.", "r²SCAN relaxation in a fixed cell, 4 runs (cell with vacuum): from 44 s (15 atoms, 72 k-points, 5 steps) to 55 s (30 atoms, 40 k-points, 4 steps) on 16 vCPUs (AMD EPYC), summing to 3.5 min.", "r²SCAN single point, 8 runs: from 15 s (5 atoms, 2,028 k-points) to 99 s (30 atoms, 84 k-points, cell with vacuum) on 16 vCPUs (AMD EPYC), summing to 6.4 min.", "Together these used 3.7 vCPU-hours.", "These runs were for 4 cuts of its faces together."]}}